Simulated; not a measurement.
{"formula": "TiCrAs2", "space_group": "P-3m1", "property": "magnetic ground state among collinear orders", "method": {"name": "r²SCAN", "program": "dft", "known_error": "On metals of V to Ni other than oxides and halides in our tests, it told rightly whether a magnet has a net moment or is an antiferromagnet in 82 of 96, made strong magnets' net moments 14% too large on average, and gave moments to 13 of 22 that have no magnetic order. Its competing phases and elements may have used any of our builds. Put on one zero, their energies agreed within 0.13 meV per atom in nine of ten, but about one magnetic run in fifty ended in another state."}, "notes": ["The moments are spins alone, and a site's is that within a sphere whose radius is about 0.4 of its atom's shortest bond.", "Plain r²SCAN's moments in the antiferromagnetic metals that we tested were about right where the measured ones are large, but 1 to 2 μB too high where those are about 2 μB or less. Plain r²SCAN also gives moments, small or large, to many metals that have no magnetic order."], "caution": "Some of these results are doubtful; see the notes after them.", "structure": {"cell": {"a": 3.619, "c": 6.014}, "sites": [["Ti", "1a", 0, 0, 0], ["Cr", "1b", 0, 0, 0.5], ["As", "2d", "1/3", "2/3", 0.2593]], "relaxed_in": "r²SCAN", "starting_structure": "a calculated one from the Materials Project"}, "values": {"magnetic_order": "antiferromagnetic", "kind_of_order_is_decided_in_this_method": true, "net_moment_μB_per_formula_unit": 0.0, "site_moments_μB": {"Cr": [2.89, -2.89], "As": [0.09, -0.09, 0.02, -0.02]}, "list_of_orders": [{"order": "spins opposed in none of the Cr–Cr pairs at 3.63 Å and all at 6.03 Å", "energy_meV_per_magnetic_atom": -5.6}, {"order": "the ground state's order (spins opposed in 1/3 of the Cr–Cr pairs at 3.63 Å and all at 6.03 Å)", "energy_meV_per_magnetic_atom": -4.2}, {"order": "parallel spins", "energy_meV_per_magnetic_atom": 0}, {"order": "spins opposed in none of the Cr–Cr pairs at 3.63 Å and half at 6.03 Å", "energy_meV_per_magnetic_atom": 1.0}]}, "ground_state": {"method": "r²SCAN", "program": "dft", "energy_above_hull_meV_per_atom": 0}, "notes_on_the_results": {"notes": ["By their coarse meshes of k-points, the list's energies can be several meV off.", "Spins are opposed in 1/3 of the Cr–Cr pairs at 3.62 Å. The spins form (012) layers 2.2 Å apart, two up and two down.", "This is the lowest state found from nine collinear starts. The list's distances and energies, per Cr, are from rougher runs with fewer k-points, on the structure relaxed from parallel spins. With the two compared states relaxed and with the full k-points, this state lies 35 meV per Cr below parallel spins. The order that is lowest in the list ends 29 meV per Cr above this one. The list leaves out further states, from +28 up.", "By our own fit to the orders' energies, the couplings compete. So a non-collinear order, which this search leaves out, may be lower.", "In its magnetic order, a distortion strains the crystal by up to 0.7% and shifts atoms by up to 0.10 Å, which is averaged out in the structure that is given."]}}